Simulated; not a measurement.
{"formula": "BaHfGe2O7", "space_group": "C2", "property": "lattice thermal conductivity", "of": {"temperature_K": 600}, "method": {"name": "the phonons' Boltzmann equation with three-phonon, four-phonon and isotope scattering, and wave-like tunnelling between branches, on forces from r²SCAN", "program": "The DFT code, phono3py 4.13 and FourPhonon 1.3, with our own scripts for the force constants", "known_error": "In our test of r²SCAN near 300 K on 7 crystals with such strongly damped phonons, it was typically a factor of 1.4 from the measured value, and mostly too low."}, "notes": ["The crystal is taken as perfectly ordered, and any mixing of its elements on one kind of site, as in a solid solution, would usually lower the conductivity, and greatly if their masses differ widely.", "The conductivity is a mean over directions, for the perfect lattice as it is at 0 K, whether or not that survives to this temperature.", "The force constants were fitted to the forces in 142 randomly displaced supercells, with Born charges found by perturbation theory with r²SCAN.", "The strongest bonds set the cubic forces' share, which says little of a loosely held atom.", "The carriers' medians are weighted by the heat that each mode carries, and that of the free path needn't be the product of the other two. These medians follow whichever modes still carry the heat, so more scattering can raise them.", "Branches are counted from the lowest at each wavevector.", "The phonons' mesh has 770 wavevectors, and a listed mode's share of the heat is that of all its equivalent wavevectors together. The modes nearest Γ also stand for the longer waves that the mesh misses, so their shares, and those of the lowest frequencies, depend on the mesh.", "Tunnelling between branches is in the conductivity, and is left out of the shares of the heat and of the medians.", "An element's sites are numbered in the order in which the structure lists them.", "Wavevectors q are in the reciprocal axes of the conventional cell.", "The values leave out spin–orbit coupling.", "The remaining notes are on the crystal's structure and ground state.", "The gap in r²SCAN is typically 20 to 30% too narrow, by our tests."], "caution": "Some of these results are doubtful; see the notes after them.", "structure": {"cell": {"a": 7.376, "b": 8.92, "c": 4.867, "beta": 99.07}, "sites": [["Ba", "2a", 0, 0, 0], ["Hf", "2a", 0, 0.5867, 0], ["Ge", "4c", 0.2142, 0.2646, 0.4328], ["O", "2b", 0, 0.1857, 0.5], ["O", "4c", 0.1346, 0.7647, 0.2578], ["O", "4c", 0.1658, 0.4292, 0.2378], ["O", "4c", 0.2045, 0.6263, 0.7727]], "relaxed_in": "r²SCAN", "starting_structure": "a calculated one from the Alexandria database"}, "values": {"conductivity_W_per_m_K": 2.2, "conductivity_by_axis_W_per_m_K": {"a": 2.4, "b": 1.5, "c": 2.6}, "principal_conductivities_W_per_m_K": [1.5, 2.1, 3.0], "isotopically_pure_conductivity_W_per_m_K": 2.2, "conductivity_in_100_nm_grains_W_per_m_K": 1.9, "conductivity_by_axis_within_one_100_nm_grain_W_per_m_K": {"a": 2.1, "b": 1.3, "c": 2.1}, "frequency_below_which_heat_is_carried_in_100_nm_grains_cm-1": {"50%": 73, "90%": 256}, "percent_of_heat_by_the_lowest_three_branches_in_100_nm_grains": 61, "lattice_thermal_diffusivity_mm2_per_s": 0.83, "isochoric_heat_capacity_MJ_per_m3_K": 2.64, "heat_carriers": {"median_free_path_nm": 8.5, "median_speed_km_per_s": 2.7, "median_lifetime_ps": 2.9, "percent_of_heat_capacity_that_carries_half_the_heat": 0.99}, "frequency_below_which_heat_is_carried_cm-1": {"50%": 61, "90%": 216}, "percent_of_heat_by_frequency_cm-1": {"0 to 50": 43, "50 to 100": 35, "100 to 150": 8, "150 to 200": 3, "200 to 250": 2, "250 to 300": 2, "300 to 350": 2, "over 350": 4}, "percent_of_heat_by_branch": {"1": 23, "2": 29, "3": 15, "4": 13, "5": 3, "6": 2, "7 to 33": 15}, "modes_that_carry_the_most_heat": [{"branch": 1, "at": "q = (0, 0, 1/11)", "equivalent_wavevectors": 2, "frequency_cm-1": 21, "speed_km_per_s": 3.7, "lifetime_ps": 29, "percent_of_heat": 2.5}, {"branch": 3, "at": "q = (0, 0, 1/11)", "equivalent_wavevectors": 2, "frequency_cm-1": 35, "speed_km_per_s": 5.6, "lifetime_ps": 12, "percent_of_heat": 2.5}, {"branch": 2, "at": "q = (1/7, 0, −1/11)", "equivalent_wavevectors": 2, "frequency_cm-1": 24, "speed_km_per_s": 3.0, "lifetime_ps": 39, "percent_of_heat": 2.2}, {"branch": 1, "at": "q = (1/7, 0, 0)", "equivalent_wavevectors": 2, "frequency_cm-1": 19, "speed_km_per_s": 3.2, "lifetime_ps": 30, "percent_of_heat": 2.1}, {"branch": 2, "at": "q = (0, 0, 1/11)", "equivalent_wavevectors": 2, "frequency_cm-1": 23, "speed_km_per_s": 3.5, "lifetime_ps": 25, "percent_of_heat": 2.0}, {"branch": 2, "at": "q = (1/7, 0, 0)", "equivalent_wavevectors": 2, "frequency_cm-1": 24, "speed_km_per_s": 3.5, "lifetime_ps": 24, "percent_of_heat": 1.9}, {"branch": 2, "at": "q = (0, 1/5, 1/11)", "equivalent_wavevectors": 4, "frequency_cm-1": 28, "speed_km_per_s": 3.1, "lifetime_ps": 14, "percent_of_heat": 1.7}, {"branch": 1, "at": "q = (1/7, 1/5, −1/11)", "equivalent_wavevectors": 4, "frequency_cm-1": 30, "speed_km_per_s": 3.6, "lifetime_ps": 10, "percent_of_heat": 1.5}], "heat_capacity_weighted_anharmonic_linewidth_percent_of_frequency": 4.2, "cubic_forces_at_classical_thermal_displacements_percent_of_harmonic": 22, "four_phonon_percent_of_heat_carrying_phonons_scattering": 13, "tunnelling_percent_of_conductivity": 19}, "ground_state": {"method": "r²SCAN", "program": "dft", "energy_above_hull_meV_per_atom": 49, "magnetic_order": "none"}, "notes_on_the_results": {"notes": ["The direction of the lowest principal value lies along b.", "The conductivity would be 14% higher without four-phonon scattering, and unchanged in the relaxation-time approximation.", "Our own correction for the longest sound waves, which phono3py's mesh samples poorly, gives 10% of the conductivity.", "The grains' walls are taken to scatter every phonon. The conductivity in grains includes 0.43 W/(m K) of tunnelling, which was calculated again with the walls' scattering added to the modes' widths. The values by axis within one grain include tunnelling.", "Tunnelling isn't calculated again for the mean values without four-phonon scattering and with one isotope of each element, but is held at 0.42 W/(m K).", "By the fitted force constants, the lowest optical mode at Γ is 43 cm⁻¹, moving the atoms mostly along c, with 57% of its kinetic energy on Ba, 22% on O (12% on O2) and 17% on Hf; and the lowest mode of the waves that double the cell, at q = (1/2, 1/2, 0), is 44 cm⁻¹, with 41% of its kinetic energy on Hf, 21% on O, 19% on Ba and 19% on Ge. A mode can be low because its atoms are heavy, so these shares needn't show which atom is held most loosely.", "At 600 K its phonons are strongly damped. Heat then also shifts their frequencies, which is left out, and can change the value by a third or more.", "A separate calculation of its harmonic spectrum, by frozen waves, found no imaginary mode at its own wavevectors."]}, "run_times": {"this_property": ["Drawing of randomly displaced supercells: 1 s on 4 vCPUs (Intel Xeon).", "r²SCAN single point, 118 runs: from 7 s (33 atoms, 2×2×2 k-mesh) to 36 s (33 atoms, 18 k-points) on 4 vCPUs (AMD EPYC), summing to 33 min.", "r²SCAN single point, 28 runs: from 9 s (44 atoms, 12 k-points) to 14 s (55 atoms, 12 k-points) on 16 vCPUs (AMD EPYC), summing to 5.4 min.", "r²SCAN DFPT permittivity and Born charges with their ground state (11 atoms, 64 k-points, further k-points of its own for the field's response): 14 s on 16 vCPUs (AMD EPYC).", "phono3py and FourPhonon, phonon Boltzmann transport with three-phonon scattering and randomly sampled four-phonon processes, after a fit of force constants to given forces (11 atoms, 770 three-phonon q-points): 7.0 min on 16 vCPUs (AMD EPYC).", "Together these used 5.6 vCPU-hours."]}}